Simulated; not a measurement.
{"formula": "TiNiGa", "space_group": "P6_3/mmc", "property": "plasma frequency and Fermi velocity", "method": {"name": "r²SCAN", "program": "The DFT code and BoltzTraP2 26.3.1", "known_error": "In our tests on 28 metals, its plasma frequencies missed the measured ones by 13% in the median and were mostly too high, most of all in the magnets Fe and FeSn, at 1.7 and 2.6 times the measured."}, "notes": ["BoltzTraP2 interpolated the bands from 260 irreducible k-points. The sums over the Fermi surface are at 300 K, without spin–orbit coupling. The plasma frequency is Drude's, unscreened. All electrons are taken to have one mean free path λ, which isn't calculated. Correlations that make electrons heavier are left out.", "These are the figures of the magnetic order that is given, and can change much with that order.", "The remaining notes are on the crystal's structure and ground state.", "r²SCAN can give a metal moments that are too large, or that the real one lacks, and can choose the wrong order."], "caution": "The crystal's structure or ground state is in some doubt; see the notes after the results.", "structure": {"cell": {"a": 4.167, "c": 5.419}, "sites": [["Ti", "2a", 0, 0, 0], ["Ni", "2c", "1/3", "2/3", 0.25], ["Ga", "2d", "1/3", "2/3", 0.75]], "relaxed_in": "r²SCAN", "starting_structure": "a calculated one from the Alexandria database"}, "values": {"plasma_frequency_eV": 3.29, "rms_fermi_velocity_1e5_m_per_s": 3.52, "resistivity_times_mean_free_path_1e-16_ohm_m2": 17.2, "lowest_plasma_frequency_eV": 3.19, "highest_plasma_frequency_eV": 3.48, "resistivity_times_mean_free_path_along_best_axis_1e-16_ohm_m2": 14.6, "resistivity_times_mean_free_path_along_worst_axis_1e-16_ohm_m2": 18.9}, "ground_state": {"method": "r²SCAN", "program": "dft", "energy_above_hull_meV_per_atom": 29, "magnetic_order": "antiferromagnetic"}, "notes_on_the_results": {"notes": ["The plasma frequency is 3.19 eV in the ab plane and 3.48 along c, with a root mean square of 3.29. On their own k-mesh, these sums have 0.45 states per eV and atom at the Fermi level.", "The resistivity times λ is 18.9 × 10⁻¹⁶ Ω m² in the ab plane and 14.6 along c, with a harmonic mean of 17.2.", "The remaining notes are on the crystal's structure and ground state.", "The crystal lies 29 meV per atom above another structure of this formula, a measured one (COD 1522447) in space group P-62m.", "In its magnetic order, a distortion shifts atoms by up to 0.02 Å, which is averaged out in the structure that is given."]}, "run_times": {"this_property": ["r²SCAN single point with band energies, 5 runs (12 atoms, 720 k-points, spin-polarised): from 23 s (bands at 48 k-points) to 95 s (bands at 260 k-points) on 16 vCPUs, summing to 4.2 min.", "BoltzTraP2, band interpolation and Boltzmann transport, 3 runs (12 atoms, 18 bands): from 5 s (48 irreducible k-points) to 8 s (260 irreducible k-points) on 4 vCPUs (AMD EPYC), summing to 19 s.", "Together these used 68 vCPU-minutes."]}}